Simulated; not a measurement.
{"formula": "Ni3RhB2", "space_group": "C2/m", "property": "plasma frequency and Fermi velocity", "method": {"name": "r²SCAN", "program": "The DFT code and BoltzTraP2 26.3.1", "known_error": "In our tests on 28 metals, its plasma frequencies missed the measured ones by 13% in the median and were mostly too high, most of all in the magnets Fe and FeSn, at 1.7 and 2.6 times the measured."}, "notes": ["BoltzTraP2 interpolated the bands from 1326 irreducible k-points. The sums over the Fermi surface are at 300 K, without spin–orbit coupling. The plasma frequency is Drude's, unscreened. All electrons are taken to have one mean free path λ, which isn't calculated. Correlations that make electrons heavier are left out."], "structure": {"cell": {"a": 11.431, "b": 3.166, "c": 7.217, "beta": 112.77}, "sites": [["Ni", "4i", 0.0751, 0, 0.1718], ["Ni", "4i", 0.1769, 0, 0.5362], ["Ni", "4i", 0.2906, 0, 0.9052], ["Rh", "4i", 0.44, 0, 0.2907], ["B", "4i", 0.1181, 0, 0.9169], ["B", "4i", 0.3648, 0, 0.6492]], "relaxed_in": "r²SCAN", "starting_structure": "a calculated one from the Alexandria database"}, "values": {"plasma_frequency_eV": 4.04, "rms_fermi_velocity_1e5_m_per_s": 4.13, "resistivity_times_mean_free_path_1e-16_ohm_m2": 13.4, "lowest_plasma_frequency_eV": 3.62, "highest_plasma_frequency_eV": 4.36, "resistivity_times_mean_free_path_along_best_axis_1e-16_ohm_m2": 12.4, "resistivity_times_mean_free_path_along_worst_axis_1e-16_ohm_m2": 15.2}, "ground_state": {"method": "r²SCAN", "program": "dft", "energy_above_hull_meV_per_atom": 58, "magnetic_order": "none"}, "notes_on_the_results": {"notes": ["The plasma frequency is 4.36 eV at 16° from [10−1], 4.12 along b and 3.62 at 11° from [101], with a root mean square of 4.04. On their own k-mesh, these sums have 0.37 states per eV and atom at the Fermi level.", "The resistivity times λ is 12.4 × 10⁻¹⁶ Ω m² along b, 12.8 at 7° from c and 15.2 at 7° from the normal to the bc plane, with a harmonic mean of 13.4."]}, "run_times": {"this_property": ["r²SCAN single point with band energies, 6 runs (12 atoms, 432 k-points): from 11 s (bands at 205 k-points) to 20 s (bands at 663 k-points) on 16 vCPUs (AMD EPYC), summing to 1.7 min.", "BoltzTraP2, band interpolation and Boltzmann transport, 3 runs (12 atoms, 6 bands): from 4 s (205 irreducible k-points) to 9 s (1,326 irreducible k-points) on 4 vCPUs (Intel Xeon), summing to 18 s.", "Together these used 28 vCPU-minutes."]}}